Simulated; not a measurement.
{"formula": "RuSi", "space_group": "P2_13", "property": "a dopant's or impurity's charge states, levels and formation energy", "of": {"defect": "interstitial Co"}, "series": ["Guests between the atoms in RuSi (P2_13)", "Co between the atoms in different crystals"], "results": {"r²SCAN": {"method": {"name": "r²SCAN supercell at one k-point, searched from several starting structures in PBEsol, corrected for its size, and set against HSE06's band edges, with the energies of the states that are stable or nearly so from a larger supercell of 160 atoms at four k-points", "program": "VASP 6.6.1 for the supercells and the alignment of the band edges, and our DFT code for the host's permittivities, gap in HSE06 and competing phases, with our own scripts for the search, the relaxations and the size correction", "known_error": "As it's run here, against 10 measured levels of interstitials (all in Si or Ge), this method was 0.08 eV off on average, or 7% of the gap (18% at worst), where guessing mid-gap is 27% off. Any that it didn't find in the gap (2) count as at its edge. That passed our mark. For impurities of all sorts it missed our pass mark in Ge, since it lacked over a fifth of the levels and it often mistook the change from one guest to another: 29 levels were 24% of the gap off on average, and mostly too high. The tests of the method as it's run here weren't blind: the calculation, and our rules for which values count, were refined after results on those cases had been seen, though nothing was fitted to them. Formation energies were checked only for 8 interstitial 3d metals in Si, and were 0.43 eV (16%) from measured ones on average, and mostly too low.", "formation_energies": "They are VASP's, all lowered by 0.07 eV, which is our DFT code's difference from it on single points at a charge of +1, each with its own elements. That is because VASP's PAW files here are lighter."}, "values": {"host_band_gap_in_HSE06_eV": 0.74, "stable_charges": [1, 0, -1], "transition_levels": [{"charges": "+1/0", "above_valence_band_eV": 0.48, "below_conduction_band_eV": 0.26}, {"charges": "0/-1", "above_valence_band_eV": 0.59, "below_conduction_band_eV": 0.15}], "formation_energy_with_fermi_level_at_valence_band_top_eV": {"+3": 3.12, "+2": 2.9, "+1": 2.8, "0": 3.28, "-1": 3.87, "-2": 4.7, "-3": 5.45}, "formation_energy_with_fermi_level_in_mid_gap_eV": 3.17, "growth_for_these_energies": {"favours_the_defect": "most", "chemical_potentials_from_elements_at_0_K_eV": {"Co": 0.0}, "in_equilibrium_with": ["elemental Co"]}, "unpaired_electrons": {"+1": 2, "0": null, "-1": 0}, "capture_of_a_carrier": {"check_of_the_relaxation_energy": {"method": "r²SCAN in VASP, on its own structures, corrected for each cell's size", "in_the_first_supercell_at_one_k_point_eV": 0.05, "in_160_atoms_with_four_k_points_eV": 0.06, "doubt": "With the atoms held in the first supercell, that method's carrier may be mixed with its band, so that value isn't settled."}, "charge_before": 0, "captures": "hole", "zero_phonon_line_eV": 0.48, "relaxation_energy_eV": null, "mean_phonon_energy_meV": null, "huang_rhys_factor": null, "classical_barrier_to_nonradiative_capture_eV": null, "emission_peak_if_radiative_eV": null, "emission_width_at_300_K_eV": null}}, "bader_charges": {"method": "Bader's partition of r²SCAN's density in our DFT code, on VASP's structures and spins, in units of e. They are usually much smaller than formal charges.", "by_the_cell's_charge": {"+1": {"guest": -1.25, "nearest_neighbours": [{"element": "Ru", "count": 1, "mean_charge": -0.88, "in_the_perfect_crystal": -0.77}, {"element": "Si", "count": 3, "mean_charge": 1.09, "in_the_perfect_crystal": 0.77}]}, "0": {"guest": -1.3, "nearest_neighbours": [{"element": "Ru", "count": 1, "mean_charge": -0.88, "in_the_perfect_crystal": -0.77}, {"element": "Si", "count": 3, "mean_charge": 1.07, "in_the_perfect_crystal": 0.77}]}, "−1": {"guest": -1.42, "nearest_neighbours": [{"element": "Ru", "count": 1, "mean_charge": -0.9, "in_the_perfect_crystal": -0.77}, {"element": "Si", "count": 3, "mean_charge": 1.06, "in_the_perfect_crystal": 0.77}]}}}, "second_code": {"method": "Our DFT code repeated the stable states in r²SCAN as single points on VASP's structures and spins, with its own PAW files and its own energies of the elements. It then searched each for a lower electronic state, with the spin free and the atoms held. The structures, the band edges, any change in a larger supercell and any hydrogen-like estimate are taken from the first calculation, so those aren't checked.", "levels_above_valence_band": {"(+1/0)": {"VASP_eV": 0.48, "dft_eV": 0.48, "difference_as_percent_of_the_gap": 0.7}, "(0/−1)": {"VASP_eV": 0.59, "dft_eV": 0.6, "difference_as_percent_of_the_gap": 1.3}}, "formation_energy_from_the_elements_in_mid_gap": {"VASP_eV": 3.24, "dft_eV": 3.17, "difference_as_percent": -2.1}, "search_by_charge": {"+1": "It found no state more than 0.05 eV lower.", "0": "It found no state more than 0.05 eV lower.", "−1": "It found no state more than 0.05 eV lower."}}}, "HSE06": {"method": {"name": "HSE06 supercell at one k-point, with the atoms relaxed from where r²SCAN left them after a search in PBEsol, and corrected for its size, with r²SCAN's changes of energy in a larger supercell of 160 atoms at four k-points", "program": "Our DFT code, after the semilocal runs in VASP 6.6.1, with our own scripts for the search, the relaxations and the size correction", "known_error": "As it's run here, against 9 measured levels of interstitials (all in Si or Ge), this method was 0.13 eV off on average, or 12% of the gap (28% at worst), where guessing mid-gap is 26% off. Any that it didn't find in the gap (2) count as at its edge. That missed our pass mark, since it lacked over a fifth of the levels. It gave no value for 1 more. For impurities of all sorts it missed our pass mark in Ge, since it lacked over a fifth of the levels and it often mistook the change from one guest to another: 30 levels were 24% of the gap off on average, and mostly too high. The tests of the method as it's run here weren't blind: the calculation, and our rules for which values count, were refined after results on those cases had been seen, though nothing was fitted to them."}, "values": {"host_band_gap_eV": 0.74, "stable_charges": null, "transition_levels": [{"charges": "+1/0", "above_valence_band_eV": 0.38, "below_conduction_band_eV": 0.36}]}}, "DD-RSH-CAM": {"method": {"name": "DD-RSH-CAM supercell at one k-point, with the atoms relaxed from where r²SCAN left them after a search in PBEsol, and corrected for its size, with r²SCAN's changes of energy in a larger supercell of 160 atoms at four k-points", "program": "Our DFT code, after the semilocal runs in VASP 6.6.1, with our own scripts for the search, the relaxations and the size correction", "known_error": "As it's run here, against 9 measured levels of interstitials (all in Si or Ge), this method was 0.23 eV off on average, or 20% of the gap (54% at worst), and mostly too high, where guessing mid-gap is 26% off. Any that it didn't find in the gap (2) count as at its edge. That missed our pass mark, since it lacked over a fifth of the levels. It gave no value for 1 more. For impurities of all sorts it missed our pass mark in Ge, since it lacked over a fifth of the levels and it often mistook the change from one guest to another: 30 levels were 23% of the gap off on average, and mostly too high. The tests of the method as it's run here weren't blind: the calculation, and our rules for which values count, were refined after results on those cases had been seen, though nothing was fitted to them."}, "values": {"host_band_gap_eV": 0.47, "stable_charges": null, "transition_levels": [{"charges": "+1/0", "above_valence_band_eV": 0.2, "below_conduction_band_eV": 0.26}], "capture_of_a_carrier": {"charge_before": 1, "captures": "electron", "zero_phonon_line_eV": 0.26, "relaxation_energy_eV": null, "mean_phonon_energy_meV": null, "huang_rhys_factor": null, "classical_barrier_to_nonradiative_capture_eV": null, "emission_peak_if_radiative_eV": null, "emission_width_at_300_K_eV": null}}}}, "formation_energy_from_the_elements_in_mid_gap": {"about": "The guest comes from its element at 0 K, and any atom that it replaces returns to its own, so no compound limits their chemical potentials. The Fermi level is in the middle of HSE06's gap, and each method has its own lowest charge there. The elements have r²SCAN's structures and magnetic orders in each method, but for weak moments and moves worth under 0.05 eV, and any change that r²SCAN found in a larger supercell is added in each. Unless it's noted otherwise, the r²SCAN and rev-vdW-DF2 values are VASP's, shifted by our DFT code's difference from it on single points in r²SCAN. The HSE06 value comes from the same code and supercells as its levels, with no dispersion forces. The rev-vdW-DF2 value comes from single points in VASP on r²SCAN's structures and spins, at each charge within 0.5 eV of the lowest in r²SCAN. HSE06's and rev-vdW-DF2's formation energies haven't been checked against measurements. The charge in mid-gap is +1 in r²SCAN, 0 in rev-vdW-DF2.", "r²SCAN": {"program": "VASP, shifted towards our DFT code", "charge": 1, "energy_eV": 3.17}, "HSE06": {"no_value": "It isn't settled in this method."}, "rev-vdW-DF2": {"program": "VASP, shifted towards our DFT code", "charge": 0, "energy_eV": 3.19}, "agreement": {"on_the_sign": "they agree", "spread_eV": 0.02, "spread_as_percent_of_the_mean_size": 1}}, "explaining_quantities": {"about": "These are for the first supercell, and the charges that came out stable, except those whose energy is only an estimate. Each functional relaxes from the last one's structure, and stops once it's predicted to gain under 8 meV more (16 in r²SCAN, after its first step), so distances may be a few hundredths of an Å off its own minimum, or still the last one's. One k-point can split bonds that should be equal, by as much as 6% for a soft centre in a narrow gap, and so a splitting of that size doesn't show a real distortion. A guest's move off its site may be false too. Orbitals are Kohn–Sham ones at the supercell's one k-point, which misses the band edges, and count from that functional's own valence-band top with no correction for the cell's charge, so they aren't transition levels. The nearest atoms needn't all be bonded.", "host_band_edges_on_r²SCAN's_structure_with_the_mean_potentials_aligned": {"r²SCAN": {"valence_band_top_eV": 0.0, "conduction_band_bottom_eV": 0.29}, "HSE06": {"valence_band_top_eV": -0.31, "conduction_band_bottom_eV": 0.43}}, "host_static_permittivity_in_r²SCAN_principal_values": [49.6, 49.6, 49.6], "r²SCAN": {"moments_and_shares": "within VASP's atomic spheres", "by_charge": {"+1": {"nearest_atoms_Å": {"Si": [2.05, 2.05, 2.06], "Ru": [2.33, 2.51, 2.52, 2.53]}, "largest_move_of_a_host_atom_Å": 0.38, "the_cell's_moment_μB": 2, "moment_on_the_guest_μB": 1.04, "highest_filled_orbital": {"eV": -0.06, "percent_on_the_guest": 6}, "lowest_empty_orbital": {"eV": 0.19, "percent_on_the_guest": 0}}, "0": {"is_settled": false, "nearest_atoms_Å": {"Si": [2.04, 2.05, 2.06], "Ru": [2.31, 2.51, 2.54, 2.55]}, "largest_move_of_a_host_atom_Å": 0.39, "the_cell's_moment_μB": 1, "moment_on_the_guest_μB": 0.89, "highest_filled_orbital": {"eV": 0.1, "percent_on_the_guest": 9}, "lowest_empty_orbital": {"eV": 0.22, "percent_on_the_guest": 2}}, "-1": {"nearest_atoms_Å": {"Si": [2.04, 2.04, 2.05], "Ru": [2.27, 2.55]}, "largest_move_of_a_host_atom_Å": 0.37, "the_cell's_moment_μB": 0, "highest_filled_orbital": {"eV": 0.04, "percent_on_the_guest": 10}, "lowest_empty_orbital": {"eV": 0.29, "percent_on_the_guest": 1}}}}, "HSE06": {"moments_and_shares": "Hirshfeld's and Voronoi's, in our DFT code", "by_charge": {"+1": {"is_settled": false, "nearest_atoms_Å": {"Si": [2.06, 2.06, 2.06], "Ru": [2.37, 2.5, 2.51, 2.51]}, "largest_move_of_a_host_atom_Å": 0.38, "the_cell's_moment_μB": 2, "moment_on_the_guest_μB": 1.43, "highest_filled_orbital": {"eV": -0.15, "percent_on_the_guest": 1}, "lowest_empty_orbital": {"eV": 0.63, "percent_on_the_guest": 0}}, "0": {"is_settled": false, "nearest_atoms_Å": {"Si": [2.06, 2.07, 2.07], "Ru": [2.39, 2.51, 2.51, 2.53]}, "largest_move_of_a_host_atom_Å": 0.38, "the_cell's_moment_μB": 3, "moment_on_the_guest_μB": 1.42, "highest_filled_orbital": {"eV": 0.01, "percent_on_the_guest": 0}, "lowest_empty_orbital": {"eV": 0.72, "percent_on_the_guest": 0}}, "-2": {"is_settled": false, "nearest_atoms_Å": {"Si": [2.06, 2.07, 2.07], "Ru": [2.4, 2.52, 2.53, 2.54]}, "largest_move_of_a_host_atom_Å": 0.38, "the_cell's_moment_μB": 1, "moment_on_the_guest_μB": 1.41, "highest_filled_orbital": {"eV": 0.17, "percent_on_the_guest": 1}, "lowest_empty_orbital": {"eV": 0.73, "percent_on_the_guest": 0}}, "-3": {"is_settled": false, "nearest_atoms_Å": {"Si": [2.07, 2.07, 2.07], "Ru": [2.4, 2.54, 2.55, 2.56]}, "largest_move_of_a_host_atom_Å": 0.4, "the_cell's_moment_μB": 0, "moment_on_the_guest_μB": 1.38, "highest_filled_orbital": {"eV": 0.24, "percent_on_the_guest": 1}, "lowest_empty_orbital": {"eV": 0.76, "percent_on_the_guest": 1}}}}, "DD-RSH-CAM": {"moments_and_shares": "Hirshfeld's and Voronoi's, in our DFT code", "by_charge": {"+1": {"is_settled": false, "nearest_atoms_Å": {"Si": [2.08, 2.09, 2.09], "Ru": [2.4, 2.49, 2.49, 2.5]}, "largest_move_of_a_host_atom_Å": 0.4, "the_cell's_moment_μB": 2, "moment_on_the_guest_μB": 1.75, "highest_filled_orbital": {"eV": -0.12, "percent_on_the_guest": 1}, "lowest_empty_orbital": {"eV": 0.35, "percent_on_the_guest": 0}}, "0": {"is_settled": false, "nearest_atoms_Å": {"Si": [2.08, 2.09, 2.09], "Ru": [2.42, 2.49, 2.5, 2.51]}, "largest_move_of_a_host_atom_Å": 0.4, "the_cell's_moment_μB": 3, "moment_on_the_guest_μB": 1.74, "highest_filled_orbital": {"eV": -0.02, "percent_on_the_guest": 0}, "lowest_empty_orbital": {"eV": 0.42, "percent_on_the_guest": 0}}, "-2": {"is_settled": false, "nearest_atoms_Å": {"Si": [2.09, 2.09, 2.09], "Ru": [2.45, 2.5, 2.51, 2.52]}, "largest_move_of_a_host_atom_Å": 0.4, "the_cell's_moment_μB": 1, "moment_on_the_guest_μB": 1.74, "highest_filled_orbital": {"eV": 0.1, "percent_on_the_guest": 1}, "lowest_empty_orbital": {"eV": 0.48, "percent_on_the_guest": 1}}}}}, "structure": {"host": {"relaxed_in": "r²SCAN", "relaxed_by": "our DFT code", "cell": {"a": 4.705}, "sites": [["Ru", "4a", 0.1206, 0.1206, 0.1206], ["Si", "4a", 0.4124, 0.4124, 0.4124]], "starting_structure": "a calculated one from the Materials Project"}, "defect_in_r²SCAN": {"supercell_vectors_Å": [[0.0, -4.705, -9.41], [-9.41, 0.0, 4.705], [-4.705, 9.41, 0.0]], "the_16_nearest_atoms_from_the_guest_by_charge_Å": {"+1": [["Si", -0.25, -1.33, -1.54], ["Si", 1.54, -0.23, 1.34], ["Si", -1.35, 1.53, 0.26], ["Ru", -1.36, -1.32, 1.35], ["Ru", 1.09, 2.26, 0.13], ["Ru", -0.12, 1.1, -2.26], ["Ru", 2.27, -0.11, -1.1], ["Ru", 1.11, -2.49, 0.16], ["Ru", -2.49, -0.15, -1.14], ["Ru", -0.16, 1.13, 2.5], ["Si", 2.09, 2.11, -2.09], ["Si", -1.12, -3.45, 0.3], ["Si", -0.31, -1.1, 3.48], ["Si", -3.49, -0.29, 1.1], ["Si", 3.6, 1.28, 0.27], ["Si", 1.26, -0.26, -3.62]], "0, not settled": [["Si", 1.55, -0.21, 1.31], ["Si", -0.25, -1.3, -1.57], ["Si", -1.34, 1.54, 0.24], ["Ru", -1.37, -1.31, 1.32], ["Ru", 1.1, 2.26, 0.07], ["Ru", 2.26, -0.1, -1.14], ["Ru", -0.11, 1.11, -2.3], ["Ru", 1.11, -2.48, 0.12], ["Ru", -0.17, 1.13, 2.49], ["Ru", -2.49, -0.15, -1.16], ["Si", -1.12, -3.44, 0.27], ["Si", -0.31, -1.09, 3.45], ["Si", 2.09, 2.12, -2.13], ["Si", -3.5, -0.28, 1.07], ["Si", 3.6, 1.29, 0.23], ["Si", -0.28, 3.64, -1.28]], "-1": [["Si", 1.58, 0.21, -1.28], ["Si", -1.27, -1.6, -0.19], ["Si", -0.18, 1.29, 1.58], ["Ru", -1.31, 1.31, -1.31], ["Ru", -0.06, -1.13, 2.28], ["Ru", 2.3, 0.04, 1.15], ["Ru", 1.16, -2.3, -0.04], ["Ru", -0.12, -1.16, -2.48], ["Ru", -2.48, 0.12, 1.16], ["Ru", 1.18, 2.49, -0.14], ["Si", -1.06, 3.44, -0.26], ["Si", -0.26, 1.07, -3.43], ["Si", -3.44, 0.27, -1.07], ["Si", 2.14, -2.14, 2.15], ["Si", -0.23, -3.66, 1.3], ["Si", 1.29, 0.23, 3.67]]}}}, "notes": {"on all the methods": ["Charges from +3 to −3 were calculated, in a supercell of 72 atoms whose images lie 10.5 Å apart. There, at one mean-value k-point, away from Γ, VASP relaxed 121 defect structures with PBEsol, and then, with r²SCAN, the best at each charge that the defect held. A relaxation stops, often at its first step in the second functional, once it is predicted to gain under 4 meV more in the first or 8 meV in the second (16 after its first step), and that gain is counted. One that runs out of steps may have up to 50 meV left. The size correction (after Kumagai and Oba) uses a static permittivity of 50. Across a direct gap of only 0.43 eV that permittivity may be too large, and so the correction too small. Of the structures in PBEsol, 76 began from random places, at charges of +3, +2, +1, 0, −1, −2 and −3, and 13 of these came to no usable end. Where PBEsol left other forms near the best there, the lowest few were relaxed in r²SCAN too. That stage, with its finds carried to nearby charges, lowered the first supercell's own state by 0.08 eV at −1.", "Only its likeliest places and some random ones were calculated, so a lower one may have been missed.", "A guest that takes a host atom's site, and leaves that atom between the others, can count as this defect too, but the search often misses such forms. The values aren't compared with those of the two as separate defects, which may cost less.", "Only the nearest neighbours are listed, so longer bonds may be left out.", "Every value leaves out spin–orbit coupling, which in r²SCAN narrows the host's gap by 0.07 eV (25%).", "The host was relaxed with its symmetry kept. On a coarser k-mesh that both codes took, VASP's gap with the supercell's PAW files differs from our DFT code's in HSE06 by −0.002 eV (−0.3%), and in DD-RSH-CAM by −0.002 eV (−0.4%).", "DD-RSH-CAM's share of exact exchange comes from the electronic permittivity in r²SCAN, and wasn't made self-consistent. Fitted to the screening in the random-phase approximation on r²SCAN's bands, its inverse range is 1.54 Å⁻¹.", "The search can still miss a lower structure. In 91 settled defects of a random sample, twelve further random starting structures at each charge that they held lowered the least energy at some Fermi level by over 0.1 eV in 11, in r²SCAN's first supercell. The median of those falls was 0.4 eV (17% of the gap), and the largest 1.9 eV. Counting unstable charges too, 27 of 424 states fell by over 0.1 eV. This record's values include no such further random structures.", "At a charge of −1, the stage with random starts replaced the search's earlier state, for a gain of under 0.5 eV. That earlier state didn't go on to any larger supercell or hybrid, where it could be the lower. ", "To scale any error here, 0.1 eV is 13% of this crystal's gap in HSE06. The tests and other runs of ours that the methods' notes cite mostly used earlier builds of the programs."], "on r²SCAN": ["Aligned by the mean electrostatic potential, HSE06's valence-band top lies 0.31 eV below r²SCAN's, and its conduction-band bottom 0.14 eV above r²SCAN's, whose gap is 0.29 eV with the supercell's settings. Unless it is said below, a deep level stays put while those edges move, so its depth changes by that edge's shift.", "With r²SCAN, VASP also relaxed the states that are stable or nearly so in a larger supercell, of 160 atoms whose images lie 14.1 Å apart, and corrected them likewise. That changed their energies by −0.01 eV at +3, −0.03 eV at +2, −0.05 eV at +1, −0.02 eV at 0, +0.08 eV at −1, +0.02 eV at −2 and +0.01 eV at −3. In that cell they and the perfect crystal were last relaxed with four k-points in place of one, which by itself changed their energies by up to 0.01 eV, except that a state with a trapped or a widely spread carrier kept one, and takes that change from a state without it. The results include those changes, while the structures and the relaxation that follows a capture are the first cell's. Any other charge takes the change of the nearest one that was repeated. Counting from the valence-band top, the first cell alone gave (+1/0) at 0.45 eV; (0/−1) at 0.50 eV.", "At a charge of +1, with two unpaired electrons and 46% of the atoms' spin on one Co, it has 3 Si at 2.05 Å and 1 Ru at 2.33 Å. At a charge of 0, with one unpaired electron and 46% of the atoms' spin on one Co, it has 3 Si at 2.05 Å and 1 Ru at 2.31 Å. At a charge of −1, it has 3 Si at 2.05 Å and 1 Ru at 2.27 Å.", "At a charge of 0 the defect can capture a hole from the valence-band top, which frees 0.48 eV. The atoms then move, by 0.7 amu^½ Å in mass-weighted distance. Any error in HSE06's gap passes into these energies. With the atoms held, the captured hole's level lies near its band as the supercell's own run has that, which needn't be at the edge from which these energies count. So it may be mixed with that band's states, which would weaken the forces, and the relaxation energy, the phonons' energy, the Huang–Rhys factor, the barrier and any emission aren't settled. This isn't the light of a transition within Co's own d or f shells, which wasn't calculated. In our tests of an earlier version of this method in GaN, emission peaks were 0.15 to 0.9 eV too low, or 4 to 26% of its gap.", "Where Co has a partly filled d or f shell, its levels are less sure, since r²SCAN misplaces such a shell. The spin isn't settled, since in the first supercell, with three unpaired electrons the charge of 0 lies only about 0.13 eV higher than with one.", "At a charge of +3, +2, −2 and −3, where it isn't stable, the last carriers may be the band's own, which only so small a cell holds near the defect. The charge 0 is stable by only 0.06 eV, which is within this method's error, so it may not be stable at all.", "The chemical potentials rest on energies at 0 K in r²SCAN, by our DFT code, of the elements, the host and any competing phases, each relaxed within its symmetry and searched for lower magnetic states in small cells. Those phases were picked from lists of known and predicted crystals by earlier calculations and learned potentials' estimates, so one may have been missed. Unmeasured cells that seem to be only the host with a little of the guest weren't counted."], "on HSE06": ["Our DFT code then relaxed the perfect cell and ten of the defect's structures in HSE06, on the same lattice. The perfect cell's atoms moved by up to 0.02 Å, which gained 0.09 eV, and the defect's structures were given the same moves beforehand. The valence-band top and the gap of 0.74 eV are HSE06's by our DFT code for the crystal's own cell, whose atoms were relaxed likewise, but on a k-mesh and with its symmetry kept. That hardly changed the gap.", "A charge of −2 or −3 isn't counted, since its last carriers may belong to the host, and stay near the defect only in so small a cell. But it may be a real state of the defect.", "At each structure's end our DFT code searched for a lower electronic state, with the net spin free. The atoms were held in that search, so it can miss a state that is lower only once they have moved. At a charge of +3 it found a state 0.29 eV lower, with a net moment of 2.0 μB, which isn't counted, since a carrier is in a band or a wide orbital there, which gains too much by exchange with itself in so small a cell. At a charge of −1 the state that counts is that search's, with opposed moments and no net spin, and lies 0.57 eV below the state with no net spin from which the search began, which is part of its gain on relaxing. At a charge of −3 the state that counts is that search's, with opposed moments and no net spin, and lies 0.55 eV below the state with no net spin from which the search began, which is part of its gain on relaxing.", "With r²SCAN, VASP also relaxed the states that are stable or nearly so in a larger supercell, of 160 atoms whose images lie 14.1 Å apart, and corrected them likewise. That changed their energies by −0.01 eV at +3, −0.03 eV at +2, −0.05 eV at +1, −0.02 eV at 0, +0.08 eV at −1, +0.02 eV at −2 and +0.01 eV at −3. In that cell they and the perfect crystal were last relaxed with four k-points in place of one, which by itself changed their energies by up to 0.01 eV, except that a state with a trapped or a widely spread carrier kept one, and takes that change from a state without it. HSE06 wasn't run in that cell, and its energies at those charges are given the same changes. Any other charge takes the change of the nearest one that was repeated.", "As the Fermi level rises through the gap, the defect's charge seems to go from +1 to 0, then −2, then −3. (+1/0) lies 0.38 eV above the valence-band top and 0.36 eV below the conduction-band bottom. (0/−2) isn't settled, and came out 0.55 eV above the valence-band top and 0.19 eV below the conduction-band bottom. It takes more than one electron at once, but there the charge −1 lies 0.06 eV higher, so near that a negative U isn't shown. (−2/−3) isn't settled, and came out 0.64 eV above the valence-band top and 0.10 eV below the conduction-band bottom.", "Counting from the valence-band top, the study from r²SCAN's energies, in the same gap, has (+1/0) at 0.48 eV; (0/−1) at 0.59 eV.", "At a charge of +1, with two unpaired electrons and 65% of the atoms' spin on one Co, it has 3 Si at 2.06 Å and 4 Ru at 2.37 to 2.51 Å. At a charge of 0, with three unpaired electrons and 44% of the atoms' spin on one Co, it has 3 Si at 2.07 Å and 3 Ru at 2.39 to 2.51 Å. At a charge of −2, with one unpaired electron and 34% of the atoms' spin on one Co, it has 3 Si at 2.07 Å and 1 Ru at 2.40 Å. At a charge of −3, it has 3 Si at 2.07 Å and 1 Ru at 2.40 Å.", "In HSE06 some of the charge is in a band at a charge of +2, so that state is left out.", "The defect's own relaxation in HSE06 gained 0.04 eV at +3, 0.05 eV at +1, 0.10 eV at 0, 0.62 eV at −1, 0.11 eV at −2 and 0.61 eV at −3.", "At a charge of 0 the defect can capture a hole from the valence-band top, which frees 0.38 eV. The atoms then move, by 1.2 amu^½ Å in mass-weighted distance, and give 0.14 eV to phonons, so the emission peaks at 0.24 eV. Of that relaxation, 0.03 eV is the correction for the cell's size, mostly for the ions' polarisation beyond it. The motion and its forces are only those within the cell. The two states' parabolas cross 0.11 eV up, which is the classical barrier to capture without light. Any error in HSE06's gap passes into these energies. With the atoms held, the captured hole's level lies near its band as the supercell's own run has that, which needn't be at the edge from which these energies count. So it may be mixed with that band's states, which would weaken the forces, and the phonons' energy, the Huang–Rhys factor and any emission's width aren't settled. This isn't the light of a transition within Co's own d or f shells, which wasn't calculated. This hybrid's light, as it's calculated here, wasn't checked against measurement. This capture's relaxation rests on one k-point in the first supercell, and has no usable check on more. ", "Where Co has a partly filled d or f shell, its levels are less sure, since its starting structures and spins come from semilocal functionals, and a hybrid too can misplace such a shell. That near the conduction-band bottom, and at so high a charge, (0/−2) and (−2/−3) may not lie in the gap at all, given the error of the correction for the cell's size."], "on DD-RSH-CAM": ["Our DFT code then relaxed the perfect cell and ten of the defect's structures in DD-RSH-CAM, on the same lattice. The perfect cell's atoms moved by up to 0.01 Å, which gained 0.03 eV, and the defect's structures were given the same moves beforehand. The valence-band top and the gap of 0.47 eV are DD-RSH-CAM's by our DFT code for the crystal's own cell, whose atoms were relaxed likewise, but on a k-mesh and with its symmetry kept. That hardly changed the gap. DD-RSH-CAM's share of exact exchange falls from 100% at short range to 3% at long range, which is the inverse of the crystal's electronic permittivity, and is half way between at 0.3 Å. Where a band edge is made of d levels whose shell isn't full, DD-RSH-CAM's gap can be far too wide: by 1 to 3 eV in the monoxides from MnO to NiO (Liu et al., 2020, J. Phys.: Condens. Matter 32, 015502). In our tests it is 0.7 eV too wide in TiO₂, whose shell is empty, and in LiCoO₂, whose cobalt has no moment, it is 6.5 eV where HSE06 gives 4.2.", "A charge of −2 isn't counted, since its last carriers may belong to the host, and stay near the defect only in so small a cell. But it may be a real state of the defect.", "At each structure's end our DFT code searched for a lower electronic state, with the net spin free. The atoms were held in that search, so it can miss a state that is lower only once they have moved. At a charge of +3 it found a state 1.17 eV lower, with a net moment of 2.0 μB, which isn't counted, since a carrier is in a band or a wide orbital there, which gains too much by exchange with itself in so small a cell. At a charge of −1 the state that counts is that search's, with opposed moments and no net spin, and lies 1.32 eV below the state with no net spin from which the search began, which is part of its gain on relaxing. At a charge of −2 the state that counts is that search's, with one unpaired electron, and lies 0.04 eV below the state with one unpaired electron from which the search began, which is part of its gain on relaxing. At a charge of −3 the state that counts is that search's, with opposed moments and no net spin, and lies 1.35 eV below the state with no net spin from which the search began, which is part of its gain on relaxing.", "With r²SCAN, VASP also relaxed the states that are stable or nearly so in a larger supercell, of 160 atoms whose images lie 14.1 Å apart, and corrected them likewise. That changed their energies by −0.01 eV at +3, −0.03 eV at +2, −0.05 eV at +1, −0.02 eV at 0, +0.08 eV at −1, +0.02 eV at −2 and +0.01 eV at −3. In that cell they and the perfect crystal were last relaxed with four k-points in place of one, which by itself changed their energies by up to 0.01 eV, except that a state with a trapped or a widely spread carrier kept one, and takes that change from a state without it. DD-RSH-CAM wasn't run in that cell, and its energies at those charges are given the same changes. Any other charge takes the change of the nearest one that was repeated.", "As the Fermi level rises through the gap, the defect's charge seems to go from +1 to 0, then −2. (+1/0) lies 0.20 eV above the valence-band top and 0.26 eV below the conduction-band bottom. (0/−2) isn't settled, and came out 0.35 eV above the valence-band top and 0.12 eV below the conduction-band bottom. It takes more than one electron at once, but there the charge −1 lies 0.07 eV higher, so near that a negative U isn't shown.", "Counting from the valence-band top, the study from r²SCAN's energies, in HSE06's gap of 0.7 eV, has (+1/0) at 0.48 eV; (0/−1) at 0.59 eV. That puts (+1/0) 0.26 eV and (0/−1) 0.15 eV below HSE06's conduction-band bottom.", "At a charge of +1, with two unpaired electrons and 75% of the atoms' spin on one Co, it has 3 Si at 2.09 Å and 4 Ru at 2.40 to 2.50 Å. At a charge of 0, with three unpaired electrons and 51% of the atoms' spin on one Co, it has 3 Si at 2.09 Å and 4 Ru at 2.42 to 2.51 Å. At a charge of −2, with one unpaired electron and 40% of the atoms' spin on one Co, it has 3 Si at 2.09 Å and 4 Ru at 2.45 to 2.52 Å.", "In DD-RSH-CAM some of the charge is in a band at a charge of +2, so that state is left out.", "The defect's own relaxation in DD-RSH-CAM gained 0.04 eV at +3, 0.11 eV at +1, 0.14 eV at 0, 1.38 eV at −1, 0.23 eV at −2 and 1.43 eV at −3.", "At a charge of +1 the defect can capture an electron from the conduction-band bottom, which frees 0.26 eV. The atoms then move, by 1.1 amu^½ Å in mass-weighted distance. Any error in DD-RSH-CAM's gap passes into these energies. With the atoms held, the captured electron's level lies near its band as the supercell's own run has that, which needn't be at the edge from which these energies count. So it may be mixed with that band's states, which would weaken the forces, and the relaxation energy, the phonons' energy, the Huang–Rhys factor, the barrier and any emission aren't settled. This isn't the light of a transition within Co's own d or f shells, which wasn't calculated. This hybrid's light, as it's calculated here, wasn't checked against measurement. This capture's relaxation rests on one k-point in the first supercell, and has no usable check on more. ", "Where Co has a partly filled d or f shell, its levels are less sure, since its starting structures and spins come from semilocal functionals, and a hybrid too can misplace such a shell. That near the conduction-band bottom, and at so high a charge, (0/−2) may not lie in the gap at all, given the error of the correction for the cell's size."]}, "run_times": ["HSE06 single point, with a search for lower states, in our DFT code, 2 runs (72 to 73 atoms): 559 to 1,205 s each on 8 vCPUs (Intel Xeon).", "HSE06 relaxation, with a search for lower states, in our DFT code, 11 runs (72 to 73 atoms): 713 to 4,834 s each on 8 vCPUs (AMD EPYC, Intel Xeon).", "HSE06 band edges of the host in our DFT code, 2 runs (8 atoms): 11 to 20 s each on 16 vCPUs (AMD EPYC).", "HSE06 relaxation of the host's own cell in our DFT code (8 atoms): 15 s on 8 vCPUs (AMD EPYC).", "DD-RSH-CAM single point, with a search for lower states, in our DFT code, 2 runs (72 to 73 atoms): 579 to 748 s each on 8 vCPUs (AMD EPYC, Intel Xeon).", "DD-RSH-CAM relaxation, with a search for lower states, in our DFT code, 11 runs (72 to 73 atoms): 271 to 3,052 s each on 8 vCPUs (AMD EPYC, Intel Xeon).", "DD-RSH-CAM band edges of the host in our DFT code, 2 runs (8 atoms): 14 to 92 s each on 16 vCPUs (AMD EPYC, Intel Xeon).", "DD-RSH-CAM relaxation of the host's own cell in our DFT code (8 atoms): 20 s on 8 vCPUs (AMD EPYC).", "HSE06 single point of a reference in our DFT code (2 atoms): 239 s on 8 vCPUs (AMD EPYC).", "r²SCAN single point, with a search for lower states, in our DFT code, 4 runs (72 to 73 atoms): 111 to 304 s each on 8 vCPUs (AMD EPYC).", "r²SCAN single point of a reference in our DFT code (2 atoms): 28 s on 8 vCPUs (AMD EPYC)."]}